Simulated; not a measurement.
{"formula": "Co2FeGe", "space_group": "Fm-3m", "property": "relaxed structure and ground state", "method": {"name": "r²SCAN", "program": "ABINIT 10.8.3", "in_general": "The crystal is relaxed with density functional theory in ABINIT, a plane-wave PAW code, using r²SCAN, a meta-GGA functional, with spin. DFT starts from a learned potential's guess (PET-MAD or PET-OMat) where that lies near the starting structure, and from the starting structure too where the guess goes far. A few collinear magnetic orders are tried wherever a moment survives, and the relaxation keeps the starting symmetry unless such an order lowers it. All this is at 0 K, for perfectly ordered crystals, without zero-point energy, spin–orbit coupling, a Hubbard U or long-range dispersion forces. ABINIT's PAW files are the JTH set, which was made with PBE.", "caveats": ["r²SCAN puts the magnetic metals Cr, Fe and Co too low in energy beside many of their compounds, so one that has been made can seem unstable, most of all where that element is among its competing phases. In our tests, the formation energies of CoSb, Co₂P, Zr₂Co, HfCo₂, FeGe, FeSi and Cr₃Si lay about 0.1 to 0.2 eV per atom above measured ones, but those of Pt's alloys with Cr or Fe (CrPt₃, FePt, FePt₃ and Fe₃Pt) lay about as far below."]}, "notes": ["r²SCAN puts the magnetic metals Cr, Fe and Co too low in energy beside many of their compounds, so one that has been made can seem unstable, most of all where that element is among its competing phases. In our tests, the formation energies of CoSb, Co₂P, Zr₂Co, HfCo₂, FeGe, FeSi and Cr₃Si lay about 0.1 to 0.2 eV per atom above measured ones, but those of Pt's alloys with Cr or Fe (CrPt₃, FePt, FePt₃ and Fe₃Pt) lay about as far below."], "values": {"volume_Å3_per_atom": 11.64, "density_g_per_cm3": 8.78, "formation_energy_eV_per_atom": -0.199, "band_gap_eV": 0.0, "magnetic_order": "ferromagnetic", "net_spin_moment_μB_per_formula_unit": 6.0, "largest_atomic_spin_moment_μB": 3.12}, "structure": {"cell": {"a": 5.711}, "sites": [["Co", "8c", 0.25, 0.25, 0.25], ["Fe", "4a", 0, 0, 0], ["Ge", "4b", 0.5, 0.5, 0.5]], "relaxed_in": "r²SCAN", "starting_structure": "a calculated one from the Materials Project", "before_relaxation": {"space_group": "Fm-3m", "cell": {"a": 5.703}, "sites": [["Co", "8c", 0.25, 0.25, 0.25], ["Fe", "4a", 0, 0, 0], ["Ge", "4b", 0.5, 0.5, 0.5]]}}, "notes_on_the_results": {"notes": ["Relaxed Co₂FeGe: space group Fm-3m, 4 atoms in the primitive cell, 11.64 Å³ per atom, 8.78 g/cm³", "Neighbours: Co has 4 Ge at 2.47 Å, 4 Fe at 2.47 Å and 6 Co at 2.86 Å. Fe has 8 Co at 2.47 Å and 6 Ge at 2.86 Å. Ge has 8 Co at 2.47 Å and 6 Fe at 2.86 Å.", "Formation energy: −0.199 eV per atom, from ferromagnetic fcc Co (space group Fm-3m, lower in r²SCAN than its usual form), ferromagnetic bcc Fe (space group Im-3m) and Ge (space group Fd-3m).", "Magnetism: ferromagnetic, with a net moment of 6.00 μB per formula unit (μ₀M = 1.502 T). The moments within atomic spheres, whose radii are about 0.4 of each atom's shortest bond and so grow with it, are Co 1.54, Fe 3.12 μB.", "This is the lowest state found from seven collinear starts (two more did not converge). On the structure relaxed from parallel spins, rougher runs with fewer k-points give the states these energies in meV per Co or Fe atom, by the share of pairs that are opposed: parallel, 0; 1/4 of Co–Fe at 2.47 Å, half of Co–Co at 2.86 Å and half at 4.04 Å, +186; half of Co–Fe at 2.47 Å, 1/3 of Co–Co at 2.86 Å and 2/3 at 4.04 Å (0.9 to 1.2 μB on Co), +272. With each relaxed and with the full k-points, the best other state lies 178 meV per Co or Fe atom higher. The list leaves out further states, from +296 up.", "Band gap (r²SCAN): none, so it is a metal. The density of states at the Fermi level, averaged over about 0.1 eV, is 0.15 per eV per atom. Its spin polarisation is 100%, in favour of the majority spin. It is a half-metal: the minority spin has a gap of 0.75 eV, with the Fermi level 0.50 eV above the gap's lower edge."]}, "run_times": {"this_calculation": ["ABINIT, r²SCAN single point, 9 runs: from 66 s (4 atoms, 5×5×5 k-mesh, spin-polarised, light settings) to 3.4 h (16 atoms, 128 k-points, spin-polarised, light settings) on 16 vCPUs, summing to 7.8 h.", "The learned potential PET-OMat, finite-difference Hessian to precondition DFT's relaxation, 4 runs: from 8 s (4 atoms) to 12 s (8 atoms) on 4 vCPUs, summing to 42 s.", "ABINIT, r²SCAN relaxation, 4 runs (spin-polarised): from 2.0 min (4 atoms, 432 k-points, 2 steps) to 43 min (8 atoms, 216 k-points, 4 steps) on 16 vCPUs (AMD EPYC), summing to 80 min.", "ABINIT, r²SCAN single point, with its SCF unconverged, 4 runs (4 atoms, 8×8×8 k-mesh, spin-polarised, light settings): 24 to 32 min each on 16 vCPUs, summing to 1.9 h.", "ABINIT, check of an input that wasn't run, unfinished, 2 runs: 1 to 2 s each on 16 vCPUs.", "ABINIT, r²SCAN single point with band energies (4 atoms, 13×13×13 k-mesh, bands at 108 k-points, spin-polarised): 4.7 min on 16 vCPUs (AMD EPYC).", "Together these used 178 vCPU-hours."]}}